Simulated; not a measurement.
{"subject": "A step of wet etching: the Si–O bond of Si(NH₂)(OH)₂–OSiH₃, attacked in water by HF₂⁻ with NH₄⁺, with 3 further water molecules", "context": "The cluster is a free molecule that stands for one site of silicon oxynitride, with no lattice to hold it. The etchant is met in buffered HF. Clusters and etchants are crossed systematically, so this needn't be a workable etch, and one step's rate isn't a film's etch rate.", "cluster_smiles": "N[Si:1](O)(O)[O:2][SiH3]", "etchant_smiles": "[F-:3].F.[NH4+]", "numbered_atoms": "1 is the centre, 2 leaves it, and 3 or an atom like it attacks. Protons on N, O, S and halogens are free to move, so the names are of the starting forms.", "total_charge": 0, "method": {"search": "A learned potential (OrbMol-v2), with a correction for the solvent that we fitted to DFT, searched at random for the complexes, intermediates and saddles, with protons passing directly or by way of the other molecules. It kept only paths on which the named etchant breaks the named bond, though a water may bind the centre too, and which leave the cluster's other bonds whole. So an attack by another of the molecules, on another bond or on a capping group may be faster. Most of that search ran on a quicker network that we taught to copy the potential, which then refined the lowest. All structures are closed shells, so no path by way of radicals, or of the solid's own electrons and holes, was searched.", "structures_and_vibrations": "B3LYP-D4 in PySCF, in a C-PCM continuum of water with SMD's radii (but at least 2 Å for metals), then converged the lowest candidates, followed each saddle downhill to both its ends by relaxations in short steps, and gave the vibrations, by differences of its forces. Its basis is def2-SVP on H to F, and def2-TZVP on heavier atoms without the main groups' f functions, with diffuse functions on N, chalcogens and halogens. Every structure, vibration and energy here is from DFT or beyond. ", "energies": "Final energies are single points by PySCF, in the def2-TZVPD basis with density fitting, in SMD's continuum of water at 25 °C, with SMD18's radii for Br and I and at least 2 Å for each metal. Elements past Kr have def2's scalar-relativistic core potentials, and there is no other relativity, no spin–orbit coupling and no counterpoise correction. The second continuum is C-PCM, with 1.2 times the van der Waals radii (1.32 Å for H, and at least 2.4 Å for metals) and no surface tensions. The values in a vacuum are on the same structures. There most ions with two or more negative charges don't bind their last electrons, which only the basis holds in. CCSD(T) is a composite estimate of its basis limit in a vacuum, with ωB97M-V's solvation energy added: Hartree–Fock in quadruple zeta, MP2's correlation extrapolated from triple and quadruple zeta (both by PySCF), and Psi4's DLPNO-CCSD(T) less its local MP2 in triple zeta, with its normal cut-offs, but for a tight one on pairs and looser ones on triples. The bases are jun-cc-pV(n+d)Z for H, B to F and Al to Cl, cc-pwCVnZ for the d block, and aug-cc-pwCVnZ less its highest diffuse shell for the heavier p block, with core potentials from Cu on. The d block's outer cores and the heavier p block's d shells are correlated, and other cores are frozen. On 14 small reactions of ours, the local approximation was 0.014 eV (0.6% of their mean size) from canonical CCSD(T) on average, and at most 0.04 eV (3%), and bound every complex a little too weakly.", "charges_and_bond_orders": "Charges, Wiberg's bond orders (both in intrinsic atomic orbitals) and frontier levels are ωB97M-V's in SMD. Atoms are numbered by their lines in that point's own structure, and angles are in degrees.", "free_energies": "A free energy adds to each method's energy the zero-point and thermal terms of a rigid rotor and harmonic oscillator, with Grimme's free-rotor entropy for soft modes, at 1 mol/L. Each state is the lowest arrangement that was found for it, with no symmetry number or entropy of conformers, so values are for one bond. Changes of conformer and of hydrogen bonds, the moves of protons away from an intermediate's centre or within the reactants' and products' complexes, and a metal's uptake of water are all taken to be fast.", "barriers_and_rates": "The barrier is the largest rise in free energy along the path, from the separate reactants, their complex, or any intermediate that is reached before that rise's top. B3LYP-D4, with estimated thermal terms, judges which minima off the path are so reached. But where such a minimum seemed deep enough to raise the barrier, and its way in lay within about 30 kJ/mol of that top, ωB97M-V at 25 °C settles it for all methods. Every method's barrier is along the path that is lowest by ωB97M-V, which needn't be its own lowest. Rates are Eyring's, with no tunnelling or recrossing. The continuum is that of pure water at 25 °C at every temperature, which is a rough stand-in for a hot or concentrated bath, and its own entropy is counted in the energy. Bringing molecules together costs a gas's entropy here, so a barrier from the separate reactants probably grows too fast with temperature, by roughly 15 kJ/mol in 100 K, and these rates give no reliable activation energy."}, "known_errors": "These calculations missed their check against measurements, in every method. On 31 measured rates of molecules in water, ωB97M-V's barriers are 13 kJ/mol (17%) off on average, which is over a hundredfold in rate. It orders 49 of 53 clearly different pairs of molecules' rates rightly, but its differences are about as far off as the measured ones are large. Against 19 etch rates of Si, Ge and their compounds, each taken as one site's barrier, it's 27 kJ/mol (30%) off, and orders only 16 of 21 clear pairs rightly, so it doesn't predict selectivities. Its 22 activation energies are 30 kJ/mol (51%) too low on average. No molecule tested an oxidation, fluoride's attack on Si, or any bond of Si or Ge but Si–O, and nothing tested HfO₂, ZrO₂, a low-k film or any III–V compound but AlN. For Si–O bonds, ωB97M-V's barriers are 13 kJ/mol (19%) too high on average for four methylsiloxanes with H₃O⁺ and OH⁻, but 30 (30%) too low against six etch rates of silica. In our own tests, three new searches in place of the one, with an earlier and less thorough way of following them up, moved 102 barriers by 4 kJ/mol (6%) on average, 13 of them by over 10, and by at most 26. Converging and vibrating the structures again in a triple-zeta basis on every atom moved 21 smaller cases' barriers by 1.2 kJ/mol (1.4%) on average, and by at most 4. The forces leave out the grid's response. Adding it, on a finer grid, moved 34 structures' free energies by 0.3 kJ/mol on average (0.4% of a typical barrier), and by at most 3.", "separate_reactants": {"about": "The zero of every level is the cluster alone at 1 mol/L, and the etchant together with its waters at 1 mol/L, each in the continuum. That leaves out the coming together of HF₂⁻ and NH₄⁺ from a dilute bath, whose free energy is +11 kJ/mol by ωB97M-V at 1 mol/L, from three waters round each.", "cluster": {"centre": "Si2", "centre's_charge": 1.91, "centre's_neighbours": [{"atoms": "Si2–O5", "group": "O(Si), which leaves", "length_ang": 1.635, "bond_order": 0.7, "charge": -1.03, "hydrogen_bonds_accepted": 0}, {"atoms": "Si2–N1", "group": "NH₂", "length_ang": 1.692, "bond_order": 0.83, "charge": -1.07, "hydrogen_bonds_accepted": 0, "angle_from_the_leaving_atom": 117}, {"atoms": "Si2–O3", "group": "OH", "length_ang": 1.646, "bond_order": 0.73, "charge": -0.92, "hydrogen_bonds_accepted": 0, "angle_from_the_leaving_atom": 103}, {"atoms": "Si2–O4", "group": "OH", "length_ang": 1.642, "bond_order": 0.74, "charge": -0.92, "hydrogen_bonds_accepted": 0, "angle_from_the_leaving_atom": 107}], "highest_filled_eV": -10.074, "lowest_empty_eV": 0.682}, "etchant_with_its_waters": {"molecules": "HF₂⁻ + NH₄⁺ + 3 H₂O", "highest_filled_eV": -11.541}}, "mechanism": "associative: the centre takes a new group, and the bond breaks afterwards", "lowest_path_found": [{"point": "the reactants' complex", "molecules": "Si₂H₈NO₃⁺ + 2 F⁻ + NH₄⁺ + 3 H₂O", "free_energy_at_25_C_kJ_per_mol": {"ωB97M-V": 9.6, "PBE0-D3(BJ)": -2.7, "r²SCAN-D4": -7.4, "LC-ωPBE-D3(BJ)": 5.5, "ωB97M-V in C-PCM": 9.7}, "energy_without_thermal_terms_by_ωB97M-V_kJ_per_mol": -63.7, "centre": "Si2", "centre's_charge": 1.94, "centre's_neighbours": [{"atoms": "Si2–O5", "group": "O(Si), which leaves", "length_ang": 1.612, "bond_order": 0.75, "charge": -1.02, "hydrogen_bonds_accepted": 0}, {"atoms": "Si2–N1", "group": "NH₃", "length_ang": 1.816, "bond_order": 0.55, "charge": -0.83, "hydrogen_bonds_accepted": 0, "angle_from_the_leaving_atom": 102}, {"atoms": "Si2–O3", "group": "OH", "length_ang": 1.61, "bond_order": 0.82, "charge": -0.94, "hydrogen_bonds_accepted": 0, "angle_from_the_leaving_atom": 112}, {"atoms": "Si2–O4", "group": "OH", "length_ang": 1.604, "bond_order": 0.84, "charge": -0.95, "hydrogen_bonds_accepted": 0, "angle_from_the_leaving_atom": 112}]}, {"point": "saddle 1", "what": "Between the two ends of its descents, Si2–F8 forms.", "unstable_mode_per_cm": "107i", "that_mode_mostly_changes": ["Si2–F8"], "free_energy_at_25_C_kJ_per_mol": {"ωB97M-V": 19.6, "PBE0-D3(BJ)": 19.4, "r²SCAN-D4": 10.5, "LC-ωPBE-D3(BJ)": 17.9, "ωB97M-V in C-PCM": 28.5}, "energy_without_thermal_terms_by_ωB97M-V_kJ_per_mol": -53.0, "centre": "Si2", "centre's_charge": 1.91, "centre's_neighbours": [{"atoms": "Si2–O5", "group": "O(Si), which leaves", "length_ang": 1.62, "bond_order": 0.74, "charge": -1.01, "hydrogen_bonds_accepted": 0}, {"atoms": "Si2–N1", "group": "NH₃", "length_ang": 1.847, "bond_order": 0.53, "charge": -0.8, "hydrogen_bonds_accepted": 0, "angle_from_the_leaving_atom": 98}, {"atoms": "Si2–O3", "group": "OH", "length_ang": 1.63, "bond_order": 0.78, "charge": -0.91, "hydrogen_bonds_accepted": 0, "angle_from_the_leaving_atom": 119}, {"atoms": "Si2–O4", "group": "OH", "length_ang": 1.609, "bond_order": 0.82, "charge": -0.95, "hydrogen_bonds_accepted": 0, "angle_from_the_leaving_atom": 117}, {"atoms": "Si2–F8", "group": "F", "length_ang": 2.458, "bond_order": 0.13, "charge": -0.67, "hydrogen_bonds_accepted": 2, "angle_from_the_leaving_atom": 80}]}, {"point": "intermediate 1", "what": "an adduct", "molecules": "Si₂H₈NO₃F + F⁻ + NH₄⁺ + 3 H₂O", "free_energy_at_25_C_kJ_per_mol": {"ωB97M-V": -32.0, "PBE0-D3(BJ)": -30.6, "r²SCAN-D4": -37.5, "LC-ωPBE-D3(BJ)": -31.0, "ωB97M-V in C-PCM": -26.8}, "energy_without_thermal_terms_by_ωB97M-V_kJ_per_mol": -110.2, "centre": "Si2", "centre's_charge": 1.9, "centre's_neighbours": [{"atoms": "Si2–O5", "group": "O(Si), which leaves", "length_ang": 1.659, "bond_order": 0.68, "charge": -1.03, "hydrogen_bonds_accepted": 0}, {"atoms": "Si2–N1", "group": "NH₃", "length_ang": 1.934, "bond_order": 0.45, "charge": -0.77, "hydrogen_bonds_accepted": 0, "angle_from_the_leaving_atom": 88}, {"atoms": "Si2–O3", "group": "OH", "length_ang": 1.676, "bond_order": 0.69, "charge": -0.89, "hydrogen_bonds_accepted": 1, "angle_from_the_leaving_atom": 119}, {"atoms": "Si2–O4", "group": "OH", "length_ang": 1.674, "bond_order": 0.69, "charge": -0.89, "hydrogen_bonds_accepted": 1, "angle_from_the_leaving_atom": 119}, {"atoms": "Si2–F8", "group": "F", "length_ang": 1.718, "bond_order": 0.5, "charge": -0.64, "hydrogen_bonds_accepted": 0, "angle_from_the_leaving_atom": 93}]}, {"point": "saddle 2", "what": "Between the two ends of its descents, Si2–F7 forms.", "unstable_mode_per_cm": "104i", "that_mode_mostly_changes": ["Si2–F7"], "free_energy_at_25_C_kJ_per_mol": {"ωB97M-V": 14.1, "PBE0-D3(BJ)": 22.8, "r²SCAN-D4": 8.9, "LC-ωPBE-D3(BJ)": 19.7, "ωB97M-V in C-PCM": 19.2}, "energy_without_thermal_terms_by_ωB97M-V_kJ_per_mol": -66.0, "centre": "Si2", "centre's_charge": 1.88, "centre's_neighbours": [{"atoms": "Si2–O5", "group": "O(Si), which leaves", "length_ang": 1.68, "bond_order": 0.63, "charge": -1.03, "hydrogen_bonds_accepted": 0}, {"atoms": "Si2–N1", "group": "NH₃", "length_ang": 1.917, "bond_order": 0.47, "charge": -0.75, "hydrogen_bonds_accepted": 0, "angle_from_the_leaving_atom": 94}, {"atoms": "Si2–O3", "group": "OH", "length_ang": 1.707, "bond_order": 0.66, "charge": -0.91, "hydrogen_bonds_accepted": 0, "angle_from_the_leaving_atom": 104}, {"atoms": "Si2–O4", "group": "OH", "length_ang": 1.712, "bond_order": 0.62, "charge": -0.89, "hydrogen_bonds_accepted": 1, "angle_from_the_leaving_atom": 103}, {"atoms": "Si2–F7", "group": "F", "length_ang": 2.528, "bond_order": 0.13, "charge": -0.7, "hydrogen_bonds_accepted": 2, "angle_from_the_leaving_atom": 167}, {"atoms": "Si2–F8", "group": "F", "length_ang": 1.686, "bond_order": 0.53, "charge": -0.63, "hydrogen_bonds_accepted": 0, "angle_from_the_leaving_atom": 98}]}, {"point": "intermediate 2", "what": "an adduct", "molecules": "Si₂H₈NO₃F₂⁻ + NH₄⁺ + 3 H₂O", "free_energy_at_25_C_kJ_per_mol": {"ωB97M-V": -30.0, "PBE0-D3(BJ)": -17.1, "r²SCAN-D4": -33.9, "LC-ωPBE-D3(BJ)": -22.1, "ωB97M-V in C-PCM": -23.9}, "energy_without_thermal_terms_by_ωB97M-V_kJ_per_mol": -112.3, "centre": "Si2", "centre's_charge": 1.87, "centre's_neighbours": [{"atoms": "Si2–O5", "group": "O(Si), which leaves", "length_ang": 1.766, "bond_order": 0.54, "charge": -0.99, "hydrogen_bonds_accepted": 1}, {"atoms": "Si2–N1", "group": "NH₃", "length_ang": 1.993, "bond_order": 0.41, "charge": -0.75, "hydrogen_bonds_accepted": 0, "angle_from_the_leaving_atom": 174}, {"atoms": "Si2–O3", "group": "OH", "length_ang": 1.744, "bond_order": 0.58, "charge": -0.95, "hydrogen_bonds_accepted": 0, "angle_from_the_leaving_atom": 95}, {"atoms": "Si2–O4", "group": "OH", "length_ang": 1.753, "bond_order": 0.56, "charge": -0.9, "hydrogen_bonds_accepted": 1, "angle_from_the_leaving_atom": 96}, {"atoms": "Si2–F7", "group": "F", "length_ang": 1.75, "bond_order": 0.46, "charge": -0.62, "hydrogen_bonds_accepted": 1, "angle_from_the_leaving_atom": 91}, {"atoms": "Si2–F8", "group": "F", "length_ang": 1.704, "bond_order": 0.49, "charge": -0.65, "hydrogen_bonds_accepted": 0, "angle_from_the_leaving_atom": 90}]}, {"point": "saddle 3", "what": "Between the two ends of its descents, Si2–O5 breaks.", "unstable_mode_per_cm": "98i", "that_mode_mostly_changes": ["Si2–O5"], "free_energy_at_25_C_kJ_per_mol": {"ωB97M-V": 25.5, "PBE0-D3(BJ)": 32.8, "r²SCAN-D4": 17.6, "LC-ωPBE-D3(BJ)": 31.5, "ωB97M-V in C-PCM": 34.5}, "energy_without_thermal_terms_by_ωB97M-V_kJ_per_mol": -44.9, "centre": "Si2", "centre's_charge": 1.93, "centre's_neighbours": [{"atoms": "Si2–O5", "group": "O(Si), which leaves", "length_ang": 2.691, "bond_order": 0.11, "charge": -1.04, "hydrogen_bonds_accepted": 2}, {"atoms": "Si2–N1", "group": "NH₃", "length_ang": 1.913, "bond_order": 0.46, "charge": -0.76, "hydrogen_bonds_accepted": 0, "angle_from_the_leaving_atom": 78}, {"atoms": "Si2–O3", "group": "OH", "length_ang": 1.683, "bond_order": 0.66, "charge": -0.9, "hydrogen_bonds_accepted": 1, "angle_from_the_leaving_atom": 169}, {"atoms": "Si2–O4", "group": "OH", "length_ang": 1.683, "bond_order": 0.68, "charge": -0.93, "hydrogen_bonds_accepted": 0, "angle_from_the_leaving_atom": 78}, {"atoms": "Si2–F7", "group": "F", "length_ang": 1.663, "bond_order": 0.55, "charge": -0.6, "hydrogen_bonds_accepted": 0, "angle_from_the_leaving_atom": 73}, {"atoms": "Si2–F8", "group": "F", "length_ang": 1.687, "bond_order": 0.54, "charge": -0.62, "hydrogen_bonds_accepted": 0, "angle_from_the_leaving_atom": 90}]}, {"point": "the products' complex", "molecules": "SiH₆NO₃F + SiH₄O + F⁻ + NH₄⁺ + 2 H₂O", "free_energy_at_25_C_kJ_per_mol": {"ωB97M-V": -21.1, "PBE0-D3(BJ)": -20.8, "r²SCAN-D4": -28.6, "LC-ωPBE-D3(BJ)": -20.5, "ωB97M-V in C-PCM": -13.5}, "energy_without_thermal_terms_by_ωB97M-V_kJ_per_mol": -98.8, "centre": "Si2", "centre's_charge": 1.9, "centre's_neighbours": [{"atoms": "Si2–O5", "group": "OH(Si), which leaves", "length_ang": 3.756, "bond_order": 0, "charge": -0.92, "hydrogen_bonds_accepted": 1}, {"atoms": "Si2–N1", "group": "NH₃", "length_ang": 1.96, "bond_order": 0.43, "charge": -0.78, "hydrogen_bonds_accepted": 0}, {"atoms": "Si2–O3", "group": "OH", "length_ang": 1.682, "bond_order": 0.68, "charge": -0.91, "hydrogen_bonds_accepted": 1}, {"atoms": "Si2–O4", "group": "OH", "length_ang": 1.667, "bond_order": 0.7, "charge": -0.9, "hydrogen_bonds_accepted": 1}, {"atoms": "Si2–F8", "group": "F", "length_ang": 1.704, "bond_order": 0.51, "charge": -0.65, "hydrogen_bonds_accepted": 0}, {"atoms": "Si2–O11", "group": "OH", "length_ang": 1.669, "bond_order": 0.72, "charge": -0.92, "hydrogen_bonds_accepted": 0}]}], "another_path": {"mechanism": "associative: the centre takes a new group, and the bond breaks afterwards", "points": ["the reactants' complex", "saddle 1", "intermediate 1", {"point": "saddle 4", "what": "Between the two ends of its descents, Si2–O11 forms.", "unstable_mode_per_cm": "22i", "that_mode_mostly_changes": ["Si2–O11"], "free_energy_at_25_C_kJ_per_mol": {"ωB97M-V": 20.8, "PBE0-D3(BJ)": 27.5, "r²SCAN-D4": 14.9, "LC-ωPBE-D3(BJ)": 25.1, "ωB97M-V in C-PCM": 24.3}, "energy_without_thermal_terms_by_ωB97M-V_kJ_per_mol": -63.8, "centre": "Si2", "centre's_charge": 1.88, "centre's_neighbours": [{"atoms": "Si2–O5", "group": "O(Si), which leaves", "length_ang": 1.698, "bond_order": 0.65, "charge": -1.02, "hydrogen_bonds_accepted": 0}, {"atoms": "Si2–N1", "group": "NH₃", "length_ang": 1.92, "bond_order": 0.48, "charge": -0.77, "hydrogen_bonds_accepted": 0, "angle_from_the_leaving_atom": 156}, {"atoms": "Si2–O3", "group": "OH", "length_ang": 1.684, "bond_order": 0.65, "charge": -0.9, "hydrogen_bonds_accepted": 1, "angle_from_the_leaving_atom": 106}, {"atoms": "Si2–O4", "group": "OH", "length_ang": 1.703, "bond_order": 0.64, "charge": -0.89, "hydrogen_bonds_accepted": 1, "angle_from_the_leaving_atom": 92}, {"atoms": "Si2–F8", "group": "F", "length_ang": 1.697, "bond_order": 0.52, "charge": -0.62, "hydrogen_bonds_accepted": 0, "angle_from_the_leaving_atom": 90}, {"atoms": "Si2–O11", "group": "OH₂", "length_ang": 2.761, "bond_order": 0.09, "charge": -0.79, "hydrogen_bonds_accepted": 0, "angle_from_the_leaving_atom": 79}]}, {"point": "intermediate 3", "what": "an adduct", "molecules": "Si₂H₁₀NO₄F + F⁻ + NH₄⁺ + 2 H₂O", "free_energy_at_25_C_kJ_per_mol": {"ωB97M-V": 4.8, "PBE0-D3(BJ)": 11.5, "r²SCAN-D4": -2.5, "LC-ωPBE-D3(BJ)": 6.8, "ωB97M-V in C-PCM": 5.6}, "energy_without_thermal_terms_by_ωB97M-V_kJ_per_mol": -78.8, "centre": "Si2", "centre's_charge": 1.85, "centre's_neighbours": [{"atoms": "Si2–O5", "group": "O(Si), which leaves", "length_ang": 1.726, "bond_order": 0.58, "charge": -1.04, "hydrogen_bonds_accepted": 0}, {"atoms": "Si2–N1", "group": "NH₃", "length_ang": 1.961, "bond_order": 0.44, "charge": -0.76, "hydrogen_bonds_accepted": 0, "angle_from_the_leaving_atom": 89}, {"atoms": "Si2–O3", "group": "OH", "length_ang": 1.746, "bond_order": 0.59, "charge": -0.89, "hydrogen_bonds_accepted": 1, "angle_from_the_leaving_atom": 97}, {"atoms": "Si2–O4", "group": "OH", "length_ang": 1.726, "bond_order": 0.59, "charge": -0.91, "hydrogen_bonds_accepted": 1, "angle_from_the_leaving_atom": 95}, {"atoms": "Si2–F8", "group": "F", "length_ang": 1.721, "bond_order": 0.49, "charge": -0.64, "hydrogen_bonds_accepted": 0, "angle_from_the_leaving_atom": 94}, {"atoms": "Si2–O11", "group": "OH₂", "length_ang": 1.937, "bond_order": 0.38, "charge": -0.71, "hydrogen_bonds_accepted": 0, "angle_from_the_leaving_atom": 172}]}, {"point": "saddle 5", "what": "Between the two ends of its descents, H25 moves from O4 to O10.", "unstable_mode_per_cm": "591i", "that_mode_mostly_changes": ["O10–H25", "O4–H25"], "free_energy_at_25_C_kJ_per_mol": {"ωB97M-V": 18.2, "PBE0-D3(BJ)": 17.0, "r²SCAN-D4": 2.6, "LC-ωPBE-D3(BJ)": 14.1, "ωB97M-V in C-PCM": 18.0}, "energy_without_thermal_terms_by_ωB97M-V_kJ_per_mol": -59.4, "note": "By ωB97M-V, with the thermal terms, it lies under a neighbouring minimum, and so is no barrier from that side.", "centre": "Si2", "centre's_charge": 1.84, "centre's_neighbours": [{"atoms": "Si2–O5", "group": "O(Si), which leaves", "length_ang": 1.747, "bond_order": 0.57, "charge": -1.04, "hydrogen_bonds_accepted": 0}, {"atoms": "Si2–N1", "group": "NH₃", "length_ang": 2.002, "bond_order": 0.41, "charge": -0.75, "hydrogen_bonds_accepted": 0, "angle_from_the_leaving_atom": 87}, {"atoms": "Si2–O3", "group": "OH", "length_ang": 1.744, "bond_order": 0.57, "charge": -0.9, "hydrogen_bonds_accepted": 1, "angle_from_the_leaving_atom": 174}, {"atoms": "Si2–O4", "group": "OH₂", "length_ang": 1.827, "bond_order": 0.46, "charge": -0.79, "hydrogen_bonds_accepted": 0, "angle_from_the_leaving_atom": 89}, {"atoms": "Si2–F8", "group": "F", "length_ang": 1.724, "bond_order": 0.48, "charge": -0.64, "hydrogen_bonds_accepted": 0, "angle_from_the_leaving_atom": 92}, {"atoms": "Si2–O11", "group": "OH", "length_ang": 1.752, "bond_order": 0.58, "charge": -0.89, "hydrogen_bonds_accepted": 1, "angle_from_the_leaving_atom": 93}], "other_changing_bonds": [{"atoms": "O4–H25", "length_ang": 1.206, "bond_order": 0.42}, {"atoms": "O10–H25", "length_ang": 1.21, "bond_order": 0.42}]}, {"point": "intermediate 4", "what": "an adduct", "molecules": "Si₂H₉NO₄F⁻ + F⁻ + NH₄⁺ + H₃O⁺ + H₂O", "free_energy_at_25_C_kJ_per_mol": {"ωB97M-V": 18.9, "PBE0-D3(BJ)": 18.5, "r²SCAN-D4": 3.9, "LC-ωPBE-D3(BJ)": 16.2, "ωB97M-V in C-PCM": 19.1}, "energy_without_thermal_terms_by_ωB97M-V_kJ_per_mol": -63.0, "centre": "Si2", "centre's_charge": 1.84, "centre's_neighbours": [{"atoms": "Si2–O5", "group": "O(Si), which leaves", "length_ang": 1.755, "bond_order": 0.56, "charge": -1.04, "hydrogen_bonds_accepted": 0}, {"atoms": "Si2–N1", "group": "NH₃", "length_ang": 2.016, "bond_order": 0.4, "charge": -0.75, "hydrogen_bonds_accepted": 0, "angle_from_the_leaving_atom": 87}, {"atoms": "Si2–O3", "group": "OH", "length_ang": 1.752, "bond_order": 0.56, "charge": -0.9, "hydrogen_bonds_accepted": 1, "angle_from_the_leaving_atom": 176}, {"atoms": "Si2–O4", "group": "OH", "length_ang": 1.778, "bond_order": 0.52, "charge": -0.87, "hydrogen_bonds_accepted": 1, "angle_from_the_leaving_atom": 90}, {"atoms": "Si2–F8", "group": "F", "length_ang": 1.739, "bond_order": 0.47, "charge": -0.65, "hydrogen_bonds_accepted": 0, "angle_from_the_leaving_atom": 91}, {"atoms": "Si2–O11", "group": "OH", "length_ang": 1.763, "bond_order": 0.57, "charge": -0.88, "hydrogen_bonds_accepted": 1, "angle_from_the_leaving_atom": 93}]}, {"point": "saddle 6", "what": "Between the two ends of its descents, Si2–O5 breaks and H30 moves from O12 to O5.", "unstable_mode_per_cm": "601i", "that_mode_mostly_changes": ["O12–H30", "O5–H30"], "free_energy_at_25_C_kJ_per_mol": {"ωB97M-V": 40.4, "PBE0-D3(BJ)": 41.2, "r²SCAN-D4": 25.6, "LC-ωPBE-D3(BJ)": 37.4, "ωB97M-V in C-PCM": 48.5}, "energy_without_thermal_terms_by_ωB97M-V_kJ_per_mol": -46.1, "centre": "Si2", "centre's_charge": 1.83, "centre's_neighbours": [{"atoms": "Si2–O5", "group": "OH(Si), which leaves", "length_ang": 1.927, "bond_order": 0.4, "charge": -0.91, "hydrogen_bonds_accepted": 0}, {"atoms": "Si2–N1", "group": "NH₃", "length_ang": 1.945, "bond_order": 0.45, "charge": -0.77, "hydrogen_bonds_accepted": 0, "angle_from_the_leaving_atom": 90}, {"atoms": "Si2–O3", "group": "OH", "length_ang": 1.738, "bond_order": 0.61, "charge": -0.96, "hydrogen_bonds_accepted": 0, "angle_from_the_leaving_atom": 179}, {"atoms": "Si2–O4", "group": "OH", "length_ang": 1.752, "bond_order": 0.57, "charge": -0.9, "hydrogen_bonds_accepted": 1, "angle_from_the_leaving_atom": 88}, {"atoms": "Si2–F8", "group": "F", "length_ang": 1.718, "bond_order": 0.49, "charge": -0.63, "hydrogen_bonds_accepted": 0, "angle_from_the_leaving_atom": 85}, {"atoms": "Si2–O11", "group": "OH", "length_ang": 1.761, "bond_order": 0.57, "charge": -0.9, "hydrogen_bonds_accepted": 1, "angle_from_the_leaving_atom": 87}], "other_changing_bonds": [{"atoms": "O5–H30", "length_ang": 1.2, "bond_order": 0.42}, {"atoms": "O12–H30", "length_ang": 1.215, "bond_order": 0.41}]}, "the products' complex"]}, "net_reaction": {"about": "That bond's reaction with the neutral reagent, between separate molecules in the continuum with no explicit water, each at 1 mol/L but for water, which is pure. Against eight measured equilibria, ωB97M-V's net reactions are 28 kJ/mol (109%) too favourable for the four in which HF replaces a borate's OH, and 6 (47%) off on average for the rest. Against the NBS tables (Wagman et al., J. Phys. Chem. Ref. Data 11, Suppl. 2, 1982), ωB97M-V in SMD hydrates a lone HF 14 kJ/mol (43%) too weakly, and a water 4 kJ/mol (16%) too strongly, which by itself makes the side with HF too high.", "smiles": "F + N[Si](O)(O)O[SiH3] >> N[Si](O)(O)F + O[SiH3]", "free_energy_at_25_C_kJ_per_mol": {"ωB97M-V": -33.1, "PBE0-D3(BJ)": -31.2, "r²SCAN-D4": -35.5, "LC-ωPBE-D3(BJ)": -30.6, "CCSD(T)": -31.0, "ωB97M-V in C-PCM": -29.8}, "energy_without_thermal_terms_by_ωB97M-V_kJ_per_mol": -26.9}, "other_saddles_or_held_points": {"about": "These are the structures' own B3LYP-D4 energies, with no thermal terms, above the reactants' complex. None is on the paths above.", "list": [{"between": ["the products' complex", "an adduct"], "is_a_saddle": true, "energy_kJ_per_mol": 52.0, "changing_bonds_ang": ["Si–O 2.36"]}, {"between": ["intermediate 2", "an adduct"], "is_a_saddle": true, "energy_kJ_per_mol": 57.2, "changing_bonds_ang": ["O–H 1.14", "N–H 1.45", "O–H 1.10", "O–H 1.30"]}, {"between": ["the reactants' complex", "an adduct"], "is_a_saddle": true, "energy_kJ_per_mol": 61.8, "changing_bonds_ang": ["Si–F 2.19", "F–H 1.14", "O–H 1.21"]}, {"between": ["the products' complex", "an adduct"], "is_a_saddle": true, "energy_kJ_per_mol": 65.6, "changing_bonds_ang": ["Si–O 2.30"]}, {"between": ["the products' complex", "an adduct"], "is_a_saddle": true, "energy_kJ_per_mol": 66.0, "changing_bonds_ang": ["Si–O 2.35"]}]}, "starts_in_the_search": 9622, "doubts": ["Some of these results are doubtful; see the notes after them."], "series": ["Si–OSiH₃, with OH or NH₂ on the centre, in which what changes is the number of NH₂ groups on the centre", "Si(NH₂)(OH)₂–OSiH₃ with each etchant"], "structures_ang": {"the separate cluster": ["N 1.015 1.491 1.122", "Si -0.299 0.729 0.376", "O -1.072 -0.232 1.466", "O -1.220 1.950 -0.220", "O 0.027 -0.289 -0.861", "Si 0.320 -1.846 -1.307", "H 1.499 2.260 0.663", "H 1.644 0.965 1.724", "H -1.303 0.148 2.327", "H -1.840 1.751 -0.938", "H -0.870 -2.689 -1.037", "H 0.619 -1.855 -2.758", "H 1.481 -2.383 -0.555"], "the reactants' complex": ["N 1.042 -2.007 0.285", "Si 1.231 -0.789 -1.048", "O 1.392 0.641 -0.326", "O -0.038 -0.960 -2.013", "O 2.597 -1.264 -1.761", "Si 3.907 -1.037 -2.736", "F -1.047 -1.476 1.715", "F -1.948 0.604 -1.929", "N -2.886 0.045 0.526", "O -1.745 2.385 1.864", "O -0.169 0.550 3.088", "O -0.517 2.392 -0.615", "H 0.957 -2.966 -0.075", "H 1.845 -2.013 0.927", "H 0.669 1.348 -0.406", "H -0.844 -0.319 -1.990", "H 4.927 -2.044 -2.368", "H 3.502 -1.218 -4.150", "H 4.444 0.330 -2.538", "H 0.165 -1.813 0.882", "H -2.821 0.940 1.037", "H -2.207 -0.629 0.971", "H -1.126 1.829 -1.160", "H -3.840 -0.320 0.579", "H -1.164 1.795 2.413", "H -1.913 3.175 2.398", "H -0.498 -0.266 2.618", "H -0.340 0.393 4.028", "H -0.965 2.480 0.259", "H -2.610 0.215 -0.475"], "saddle 1": ["N 0.489 3.003 -0.051", "Si 0.333 1.282 -0.701", "O 0.362 1.640 -2.291", "O 1.650 0.559 -0.125", "O -1.083 0.910 -0.009", "Si -2.335 -0.171 -0.102", "F 1.865 0.387 2.358", "F -0.128 -0.855 -1.827", "N 0.930 -2.608 -0.192", "O 0.677 2.662 2.754", "O -1.646 -2.168 -3.506", "O 0.466 -1.789 2.470", "H 0.522 2.994 0.999", "H -0.297 3.605 -0.324", "H 0.223 0.838 -2.826", "H 1.767 0.473 0.885", "H -1.916 -1.529 0.302", "H -2.935 -0.179 -1.453", "H -3.346 0.318 0.867", "H 1.345 3.470 -0.375", "H 0.538 -3.538 -0.367", "H 1.945 -2.650 -0.324", "H -0.460 -1.548 2.620", "H 0.511 -1.904 -0.870", "H 1.122 1.770 2.699", "H -0.190 2.490 3.150", "H -1.044 -2.544 -4.164", "H -1.059 -1.666 -2.882", "H 0.971 -0.928 2.489", "H 0.725 -2.324 0.796"], "intermediate 1": ["N -0.057 0.127 -1.404", "Si 0.146 1.594 -0.161", "O -1.313 1.122 0.515", "O 1.597 0.900 0.304", "O 0.132 2.632 -1.455", "Si 0.248 4.264 -1.652", "F -0.215 -2.566 -0.472", "F 0.324 2.873 0.972", "N -1.644 -1.567 1.519", "O 1.871 -1.819 0.960", "O -0.355 -3.255 -2.986", "O 0.548 -1.822 3.357", "H 0.717 0.109 -2.073", "H -0.103 -0.822 -0.985", "H -1.613 1.700 1.233", "H 2.073 1.399 0.984", "H 0.167 4.531 -3.108", "H 1.541 4.776 -1.137", "H -0.865 4.966 -0.968", "H -0.910 0.240 -1.959", "H -1.700 -0.571 1.236", "H -2.575 -1.934 1.735", "H -1.015 -1.647 2.344", "H -1.197 -2.090 0.720", "H 1.139 -2.191 0.404", "H 1.862 -0.865 0.728", "H -0.304 -3.038 -2.017", "H -0.399 -4.222 -3.024", "H 0.781 -1.018 3.845", "H 1.119 -1.807 2.544"], "saddle 2": ["N -0.745 2.180 -0.615", "Si -0.962 0.882 0.779", "O -0.621 -0.286 1.977", "O -0.793 -0.297 -0.451", "O -2.627 1.080 0.874", "Si -3.857 0.184 1.473", "F 1.525 1.089 0.377", "F -0.511 2.134 1.814", "N 2.117 -1.218 1.395", "O -0.214 -0.128 -3.086", "O 2.772 -2.361 -1.157", "O 2.345 0.214 -1.959", "H -1.190 1.912 -1.497", "H 0.261 2.278 -0.785", "H -0.510 0.087 2.861", "H -0.605 -1.182 -0.109", "H -3.830 0.146 2.959", "H -5.133 0.805 1.039", "H -3.810 -1.214 0.971", "H -1.109 3.099 -0.350", "H 1.224 -1.527 1.797", "H 2.847 -1.243 2.111", "H 2.387 -1.817 0.588", "H 1.953 -0.225 1.032", "H -0.352 -0.991 -3.503", "H -0.499 -0.245 -2.143", "H 2.683 -1.441 -1.522", "H 3.698 -2.606 -1.305", "H 2.037 0.582 -1.086", "H 1.518 0.113 -2.480"], "intermediate 2": ["N 0.546 -0.287 2.992", "Si -0.157 0.395 1.256", "O -0.738 1.832 2.055", "O 1.400 1.154 0.985", "O -0.834 0.822 -0.318", "Si -1.405 2.275 -0.805", "F -1.627 -0.455 1.683", "F 0.455 -1.054 0.600", "N 1.607 -1.832 -1.937", "O 2.585 0.707 -1.339", "O -1.127 -1.213 -2.022", "O -2.676 -2.382 0.039", "H 0.693 0.475 3.659", "H 1.444 -0.763 2.874", "H -1.655 1.749 2.349", "H 0.579 -1.685 -2.064", "H -0.422 3.374 -0.621", "H -1.693 2.161 -2.260", "H -2.671 2.662 -0.128", "H -0.093 -0.954 3.434", "H 2.154 0.900 -0.453", "H 2.017 -2.242 -2.783", "H 1.758 -2.463 -1.145", "H 2.052 -0.902 -1.728", "H 3.538 0.765 -1.178", "H -1.520 -0.865 -2.837", "H 1.387 2.094 1.209", "H -1.027 -0.428 -1.411", "H -2.333 -1.730 0.685", "H -2.235 -2.109 -0.792"], "saddle 3": ["N -0.773 1.376 -1.579", "Si -1.218 -0.384 -0.976", "O -2.792 -0.272 -1.561", "O -1.221 0.275 0.573", "O 1.408 -0.234 -0.406", "Si 2.466 -0.474 -1.600", "F -0.399 -0.937 -2.314", "F -1.260 -1.961 -0.379", "N 1.050 -2.014 1.504", "O -4.234 2.011 -0.949", "O 0.683 0.054 3.465", "O 1.633 1.615 1.428", "H -1.351 2.101 -1.143", "H 0.201 1.566 -1.321", "H -3.341 -1.060 -1.441", "H -1.379 -0.365 1.280", "H 2.487 -1.884 -2.098", "H 2.218 0.401 -2.786", "H 3.871 -0.177 -1.168", "H -0.850 1.487 -2.594", "H 0.208 -2.557 1.287", "H 1.837 -2.650 1.652", "H 0.893 -1.441 2.357", "H 1.245 -1.329 0.685", "H -4.136 2.127 0.007", "H -3.743 1.181 -1.148", "H 1.278 0.098 4.228", "H 1.063 0.685 2.800", "H 1.585 0.929 0.686", "H 2.572 1.834 1.512"], "the products' complex": ["N 0.017 -0.950 1.870", "Si -0.510 -2.046 0.332", "O -2.009 -1.295 0.460", "O 0.641 -1.332 -0.641", "O -0.211 0.167 -2.689", "Si 0.890 0.866 -3.709", "F 0.279 1.878 1.247", "F -1.035 -3.025 -0.960", "N -1.648 1.439 -0.498", "O 0.315 2.189 3.855", "O -0.117 -3.360 1.283", "O 2.267 0.674 0.103", "H 0.013 0.068 1.687", "H -0.613 -1.115 2.660", "H -2.670 -1.653 -0.151", "H -1.211 1.200 -1.407", "H 0.106 1.556 -4.759", "H 1.771 -0.159 -4.325", "H 1.737 1.856 -2.997", "H 0.958 -1.182 2.200", "H 2.944 0.486 0.769", "H -2.354 2.170 -0.620", "H -0.895 1.739 0.184", "H -2.076 0.575 -0.124", "H 0.302 2.073 2.869", "H 1.579 1.225 0.570", "H 1.278 -0.660 -0.281", "H -0.267 -4.215 0.855", "H 0.397 1.289 4.204", "H 0.121 -0.459 -1.987"], "saddle 4": ["N -0.346 0.805 -1.153", "Si 0.844 0.528 0.328", "O 0.236 1.730 1.338", "O -0.180 -0.758 0.773", "O 2.153 -0.165 1.158", "Si 3.749 0.184 1.270", "F -3.090 0.632 -0.626", "F 1.918 1.476 -0.582", "N -2.539 1.355 1.799", "O -2.293 -1.865 -0.570", "O 1.719 -1.302 -1.545", "O -0.586 -2.374 -2.642", "H -1.359 0.744 -0.915", "H -0.187 0.124 -1.901", "H 0.609 2.616 1.223", "H -3.070 2.175 2.108", "H 4.468 -0.085 -0.002", "H 3.984 1.600 1.657", "H 4.323 -0.691 2.323", "H -0.190 1.727 -1.569", "H -2.741 -0.984 -0.669", "H -2.848 1.054 0.815", "H -1.523 1.584 1.762", "H -2.691 0.592 2.466", "H -1.518 -1.614 -0.015", "H 0.943 -1.770 -1.939", "H 0.228 -1.334 1.435", "H 2.115 -1.944 -0.938", "H -1.285 -2.178 -1.964", "H -0.840 -1.862 -3.425"], "intermediate 3": ["N 1.413 -0.987 -1.262", "Si 0.853 0.286 0.121", "O 0.262 1.508 1.219", "O -0.257 -0.893 0.721", "O 2.177 -0.234 1.100", "Si 3.659 0.370 1.395", "F -2.936 0.698 -0.749", "F 1.787 1.460 -0.722", "N -2.396 1.300 1.786", "O -2.423 -1.909 -0.536", "O -0.511 0.747 -1.175", "O -0.865 -2.292 -2.768", "H 0.630 -1.374 -1.812", "H 1.892 -1.780 -0.827", "H 0.638 2.384 1.061", "H -2.835 2.151 2.149", "H 4.546 0.294 0.201", "H 3.617 1.789 1.841", "H 4.284 -0.435 2.477", "H 2.074 -0.573 -1.924", "H -2.817 -1.016 -0.682", "H -2.774 1.067 0.830", "H -1.352 1.439 1.672", "H -2.577 0.527 2.433", "H -1.615 -1.671 -0.015", "H -0.317 1.590 -1.612", "H 0.059 -1.306 1.535", "H -1.529 0.728 -0.977", "H -1.500 -2.171 -2.017", "H -1.188 -1.699 -3.463"], "saddle 5": ["N -0.169 1.685 1.508", "Si 0.764 0.134 0.653", "O 0.534 0.890 -0.902", "O -0.906 -0.572 0.429", "O 0.807 -0.585 2.244", "Si 1.853 -0.475 3.486", "F -2.946 -0.263 -2.917", "F 2.217 1.018 0.932", "N -1.826 1.866 -1.909", "O -1.545 -1.767 -1.571", "O 1.604 -1.218 -0.080", "O 0.955 -2.051 -2.507", "H -0.964 1.389 2.080", "H -0.528 2.346 0.816", "H 1.327 1.343 -1.216", "H -1.665 2.597 -2.609", "H 3.220 -0.940 3.127", "H 1.964 0.915 4.009", "H 1.355 -1.337 4.591", "H 0.460 2.211 2.121", "H -2.134 -1.155 -2.166", "H -0.903 1.538 -1.515", "H -2.399 2.258 -1.156", "H -2.330 1.035 -2.354", "H -1.220 -1.161 -0.574", "H 1.269 -1.765 -1.598", "H -1.160 -1.117 1.189", "H 1.794 -1.922 0.553", "H -0.689 -1.936 -2.052", "H 1.260 -2.964 -2.611"], "intermediate 4": ["N 0.074 1.763 1.497", "Si 0.840 0.200 0.480", "O 0.245 0.905 -1.009", "O -0.753 -0.570 0.658", "O 1.337 -0.439 2.038", "Si 2.662 -0.202 2.951", "F -3.428 -0.637 -2.264", "F 2.275 1.176 0.380", "N -2.322 1.658 -1.458", "O -1.759 -1.948 -1.200", "O 1.599 -1.126 -0.400", "O 0.477 -2.113 -2.561", "H -0.483 1.456 2.299", "H -0.536 2.339 0.913", "H 0.913 1.443 -1.453", "H -2.382 2.407 -2.154", "H 2.533 -1.031 4.180", "H 3.920 -0.608 2.266", "H 2.814 1.216 3.382", "H 0.806 2.379 1.859", "H -2.534 -1.354 -1.711", "H -1.305 1.407 -1.279", "H -2.754 1.984 -0.588", "H -2.831 0.802 -1.806", "H -1.361 -1.377 -0.421", "H 0.971 -1.757 -1.756", "H -0.801 -1.072 1.483", "H 1.946 -1.803 0.195", "H -0.979 -2.086 -1.823", "H 0.815 -3.011 -2.698"], "saddle 6": ["N -1.336 1.005 0.522", "Si -1.173 -0.291 -0.919", "O -2.781 0.082 -1.462", "O -0.494 1.020 -1.861", "O 0.617 -0.694 -0.332", "Si 1.728 -1.492 -1.275", "F 1.062 1.967 1.830", "F -0.869 -1.445 -2.155", "N 1.647 2.338 -0.728", "O -1.155 -1.447 2.831", "O -1.735 -1.525 0.206", "O 1.205 -0.497 2.002", "H -0.476 1.320 1.002", "H -1.773 1.846 0.138", "H -3.418 -0.564 -1.129", "H 2.552 1.933 -0.986", "H 1.882 -0.843 -2.596", "H 1.405 -2.928 -1.448", "H 3.018 -1.395 -0.545", "H -1.967 0.664 1.251", "H 1.192 0.527 2.068", "H 1.490 2.236 0.316", "H 0.869 1.839 -1.241", "H 1.651 3.330 -0.984", "H -1.160 -2.346 3.193", "H 0.398 -0.837 2.480", "H -0.369 0.785 -2.790", "H -1.497 -2.414 -0.091", "H -1.419 -1.541 1.873", "H 0.907 -0.633 0.831"]}, "notes_on_the_results": {"doubts": ["For saddle 4: the surface is so flat that the vibrations don't confirm it as a saddle."]}, "run_times": ["search by a learned potential (OrbMol-v2) plus a model of solvation (30 atoms): 846 s on 32 vCPUs (AMD EPYC).", "convergence of saddles, with the descents to their ends, by B3LYP-D4 in C-PCM water, in PySCF, 13 runs (30 atoms): 445 to 3,217 s each on 8 vCPUs (AMD EPYC, Intel Xeon).", "relaxation of the lowest candidates by B3LYP-D4 in C-PCM water, in PySCF, 7 runs (30 atoms): 422 to 851 s each on 8 vCPUs (AMD EPYC, Intel Xeon).", "vibrations by B3LYP-D4 in C-PCM water, in PySCF, 12 runs (30 atoms): 563 to 1,105 s each on 32 vCPUs (AMD EPYC, Intel Xeon).", "def2-TZVPD single points in PySCF, in four functionals in SMD water, and in ωB97M-V also in C-PCM and a vacuum, 15 runs (30 atoms): 613 to 924 s each on 8 vCPUs (AMD EPYC, Intel Xeon).", "search by a learned potential (OrbMol-v2) plus a model of solvation, 2 runs (13 to 17 atoms): 108 to 483 s each on 16 vCPUs (AMD EPYC).", "relaxation of the lowest candidates by B3LYP-D4 in C-PCM water, in PySCF, 5 runs (2 to 17 atoms): 12 to 188 s each on 4 vCPUs (AMD EPYC).", "vibrations by B3LYP-D4 in C-PCM water, in PySCF, 4 runs (2 to 13 atoms): 7 to 245 s each on 4 vCPUs (AMD EPYC).", "vibrations by B3LYP-D4 in C-PCM water, in PySCF (17 atoms): 161 s on 16 vCPUs (AMD EPYC).", "search by a learned potential (OrbMol-v2) plus a model of solvation, 3 runs (2 to 9 atoms): 11 to 216 s each on 4 vCPUs (AMD EPYC).", "def2-TZVPD single points in PySCF, in four functionals in SMD water, and in ωB97M-V also in C-PCM and a vacuum, 5 runs (2 to 17 atoms): 11 to 171 s each on 4 vCPUs (AMD EPYC)."]}